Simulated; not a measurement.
{"formula": "Cu5MnF12", "space_group": "C2/m", "property": "electric field gradients and quadrupole couplings", "method": {"name": "r²SCAN+U (U = 3 eV on Cu and 1.7 eV on Mn)", "program": "dft", "known_error": "In our tests on 74 crystals, none a known magnet or with a U, 83 quadrupole couplings lay typically 10% from the measured ones, but small ones can be far off, and in four salts with nearly degenerate d orbitals Fe's Mössbauer splittings were mostly 1.6 to 3 times too large."}, "notes": ["The gradients are for atoms at rest. Vzz is the tensor's principal value of largest size. A coupling is the size of eQVzz/h, for the isotope's tabulated quadrupole moment Q (Stone, IAEA, INDC(NDS)-0833, 2021). A site's number counts its element's sites in the structure's order.", "The remaining notes are on the crystal's structure and ground state.", "In our tests on five chlorides and bromides, the gap in r²SCAN with a U was up to 1.5 eV too narrow. We have tested no fluoride, whose gap may be several eV too narrow.", "r²SCAN+U can choose the wrong magnetic order, or give one to a crystal that really has none.", "Where Cu is beyond divalent, the gap and the moments can be false: r²SCAN with a U gave both to LaCuO₃, whose films are paramagnetic metals (Wang et al., arXiv:2504.07369, 2025)."], "caution": "Some of these results are doubtful; see the notes after them.", "values": {"sites": {"Cu1": {"Vzz_1e21_V_per_m2": -22.6, "asymmetry": 0.28, "Vzz_axis": "at 90° to its shortest bond (to F)", "isotope": "63Cu", "quadrupole_coupling_size_MHz": 120, "highest_NQR_line_MHz": 60.9}, "Cu2": {"Vzz_1e21_V_per_m2": -21.9, "asymmetry": 0.13, "Vzz_axis": "at 89° to its shortest bond (to F)", "isotope": "63Cu", "quadrupole_coupling_size_MHz": 117, "highest_NQR_line_MHz": 58.4}, "Cu3": {"Vzz_1e21_V_per_m2": 27.9, "asymmetry": 0.15, "Vzz_axis": "towards a neighbouring F", "isotope": "63Cu", "quadrupole_coupling_size_MHz": 149, "highest_NQR_line_MHz": 74.5}, "Mn": {"Vzz_1e21_V_per_m2": -4.01, "asymmetry": 0.99, "isotope": "55Mn", "quadrupole_coupling_size_MHz": 32.0, "highest_NQR_line_MHz": 8.48}, "F1": {"Vzz_1e21_V_per_m2": -9.66, "asymmetry": 0.85}, "F2": {"Vzz_1e21_V_per_m2": 8.42, "asymmetry": 0.79}, "F3": {"Vzz_1e21_V_per_m2": 11.5, "asymmetry": 0.75}, "F4": {"Vzz_1e21_V_per_m2": 10.6, "asymmetry": 0.89}, "F5": {"Vzz_1e21_V_per_m2": -8.66, "asymmetry": 0.9}}}, "structure": {"cell": {"a": 6.553, "b": 6.46, "c": 9.896, "beta": 94.59}, "sites": [["Cu", "2a", 0, 0, 0], ["Cu", "4i", 0.0091, 0, 0.6698], ["Cu", "4i", 0.4972, 0, 0.1637], ["Mn", "2d", 0, 0.5, 0.5], ["F", "4g", 0, 0.2943, 0], ["F", "4i", 0.1911, 0, 0.4832], ["F", "4i", 0.2074, 0, 0.1522], ["F", "4i", 0.212, 0, 0.8241], ["F", "8j", 0.0028, 0.2958, 0.6702]], "relaxed_in": "r²SCAN+U (U = 3 eV on Cu and 1.7 eV on Mn)", "starting_structure": "a guess, made by putting other elements into another crystal's structure, and relaxing or resizing it with learned potentials"}, "ground_state": {"method": "r²SCAN+U", "program": "dft", "energy_above_hull_meV_per_atom": 9, "magnetic_order": "antiferromagnetic"}, "notes_on_the_results": {"notes": ["By Löwdin's projections, Cu1's d orbitals hold 9.15 electrons, and dxy + dx²−y² − (dxz + dyz)/2 − dz² is −0.77, with z along the axis of Vzz; Cu2's d orbitals hold 9.17 electrons, and dxy + dx²−y² − (dxz + dyz)/2 − dz² is −0.76, with z along the axis of Vzz; Cu3's d orbitals hold 9.13 electrons, and dxy + dx²−y² − (dxz + dyz)/2 − dz² is +0.81, with z along the axis of Vzz. These counts move charge from anions to cations, so they compare only between sites with like neighbours, and to about 0.03 electron. A positive imbalance makes Vzz more positive, but uneven p orbitals, which aren't counted, often outweigh it.", "The gradients are those of the magnetic state, whose order, uneven filling of the orbitals or slight distortion can give a site a gradient or an asymmetry that the structure's symmetry forbids. Where it makes a site's atoms differ, the largest is given. Vzz runs from +10.8 to +11.5 at F3. An NQR line leaves out the hyperfine field of that order, which would split it.", "Where the asymmetry is near 1, Vzz's sign and axis say little.", "The remaining notes are on the crystal's structure and ground state.", "The electrons with a U may settle in several states, and this is the lowest that a search found in this cell."]}, "run_times": {"this_property": ["r²SCAN+U single point with electric field gradients (36 atoms, 100 k-points, spin-polarised): 3.0 min on 16 vCPUs (AMD EPYC).", "r²SCAN+U single point (36 atoms, 100 k-points, spin-polarised): 4.0 min on 16 vCPUs (AMD EPYC).", "Together these used 1.9 vCPU-hours."]}}